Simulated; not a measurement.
{"fragment": "MoCp(CO)(NO)", "formula": "MoC6H5NO2", "covered_by": "O*, 20 in the cell, or 11.4 a nm²", "abbreviations": {"Cp": "cyclopentadienyl, C5H5"}, "face": "Mo(110)", "about": "Part of a network of reactions for the thermal atomic layer deposition of Mo on itself. The slab was cut from the crystal at rev-vdW-DF2's lattice (a = 3.149 Å), and is 6.7 Å thick, with its lowest 50% of atoms held. In rev-vdW-DF2's tests of this slab with Cl, CO and an adatom, a finer k-mesh than the energies' moved an energy of adsorption by up to 0.03 eV (1.5%), a wider cell (where the site was the same) by 0.02 eV (0.8%), and more held layers by 0.02 eV (0.9%), where the percentages are of those energies' mean size. ", "method": "Plane-wave PAW DFT in our DFT code. rev-vdW-DF2 made the structures and vibrations, from starts that learned potentials proposed, and r²SCAN+rVV10, optB88-vdW and RPBE are single points on those structures. optB88-vdW is close kin to rev-vdW-DF2, so their agreement shows little. RPBE has no dispersion, so it binds large fragments too weakly, to the slab and to each other. A star marks what is adsorbed. Energies are electronic, with no zero-point energy unless they say so. PET-MAD ran with D3 dispersion. The slab is Mo100, with its lowest 50 atoms held, in a cell of 1.75 nm² by 25 Å, with a dipole correction. Its k-mesh is 2×2 shifted for structures and 3×3 for energies, which are extrapolated from a Gaussian smearing of 0.2 eV. Each energy had a search for lower electronic states. rev-vdW-DF2's also tested for a magnet, and the other methods have spin only where it found one. In a bond or a structure the slab's atoms are marked (s) and the layer's (l), and z is from the slab's highest atom under the layer alone. Atoms count as bonded within 1.22 times the sum of their covalent radii plus 0.1 Å, and hollows of different stacking aren't told apart. Wavenumbers are with the slab held still, so by the reduced mass the stretch of a bond to one of its atoms is too low, by up to about half where that atom is much the lighter. The layer is held still too, so the stretch of a heavy atom's bond to one of its light atoms can be several times too low. The layer's copies are spectators, and whatever the equation names is added to them. Every structure has that same count, which stay whole on the slab but are arranged anew, and its energy is taken against the layer alone, as its own search arranged it, which needn't be the lowest way. What is added can squeeze the spectators into the rest of a small cell, which can cost more than on a wide face at this coverage. Only a metal atom that is added, bare or in a complex, may bond to spectators, and not if one of its ligands is their like. Any other bond to one counts as another species, and so as another step. Whether such a layer would form, or last at a process's temperature, isn't tested here.", "the_layer_alone_in_rev-vdW-DF2": {"copies_by_their_bonds": {"O to 3 Mo": 16, "O to 4 Mo": 4}}, "known_errors": ["Against 9 binding energies of H, O and small molecules on Ru, Rh and Ir, derived from measurements, the mean absolute error was 0.33 eV (29% of the mean size) in rev-vdW-DF2, 0.49 (43%) in r²SCAN+rVV10, 0.33 (29%) in optB88-vdW and 0.29 (25%) in RPBE. In rev-vdW-DF2, all of them were too strong. RPBE's error is mostly that of NH₃ and two alkanes, which it binds too weakly or not at all. In rev-vdW-DF2, 7 differences between them of over 0.2 eV (0.61 on average) were 25% off, and 100% had the right sign. So rev-vdW-DF2 missed our pass mark (0.2 eV and 25%, with differences under 50% off and 85% right in sign). Trends between faces are barely tested. No measured case had a halogen, a precursor or a large ligand, or was on Mo or a compound.", "In all 26 whole reactions that were checked against tabulated enthalpies (of metal halides, carbonyls and RuO₄), all four methods put the way from the gaseous precursor to the film too far uphill, by a mean 1.6 to 1.9 eV a molecule (47% to 57% of the mean size). Their spread doesn't show this error, and how it's shared among the steps is unknown.", "That check is of clean faces. Among spectators only two values were checked, water's binding among O on Ru and CO's barrier to burning among O on Rh (with 0.44 of a layer, against the measured 0.5), and the mean absolute error was 0.18 eV (20% of the mean size) in rev-vdW-DF2, 0.33 (37%) in r²SCAN+rVV10, 0.18 (21%) in optB88-vdW and 0.27 (30%) in RPBE. These are too few for a pass.", "A lower arrangement may exist. A fragment that is no step's reactant has seldom had such a start.", "Of 161 random states and tops on covered faces, a search twice as long from another seed found one lower by over 0.1 eV for 29 (18%), by 1.12 eV at most, and only a higher one for 25. It found one for 1 of the 2 that had none.", "In 14 random cases with no spin in the narrower cells, VASP's r²SCAN+rVV10 gave the saddles' heights over their two ends within 0.008 eV of this program's on average (1.0% of their mean size), and 0.04 eV at worst."], "search": "The learned potential PET-MAD relaxed 73 starts, and then 32 changes to the lowest. Some were set aside, as it broke up (4 starts). Another learned potential relaxed the lowest again. DFT relaxed 4 of the proposed structures.", "reaction": "Mo(solid) + 6 CH4(g) + 2 H2O(g) + NH3(g) → MoCp(CO)(NO)* + 13 H2(g)", "its_energy_eV": {"covered": {"rev-vdW-DF2": 6.52, "r²SCAN+rVV10": 7.37, "optB88-vdW": 6.37, "RPBE": 9.37, "range": "3.00 eV, 40% of their mean size (1.00 eV without RPBE)", "signs": "agree"}, "clean": {"rev-vdW-DF2": 4.82, "r²SCAN+rVV10": 5.64, "optB88-vdW": 4.66, "RPBE": 7.54}}, "rise_from_the_clean_face_eV": {"rev-vdW-DF2": 1.7, "r²SCAN+rVV10": 1.74, "optB88-vdW": 1.71, "RPBE": 1.83, "range": "0.13 eV, 7% of their mean size (0.04 eV without RPBE)", "signs": "agree"}, "in_rev-vdW-DF2": {"bonded": "Mo to 4 Mo; C to 3 Mo; O to 1 Mo; N to 3 Mo; O to 2 Mo; Mo to a spectator's O", "bonded_on_the_clean_face": "Mo to 4 Mo; C to 3 Mo; O to 2 Mo (×2); N to 3 Mo", "bonds_to_the_slab_Å": {"Mo1–Mo(s)": [2.71, 2.94, 2.99, 3.13], "C12–Mo(s)": [2.34, 2.42, 2.43], "O13–Mo(s)": [2.19], "N14–Mo(s)": [1.99, 2.13, 2.62], "O15–Mo(s)": [2.14, 2.28]}, "own_bonds_Å": {"Mo1–C2": 2.31, "Mo1–C4": 2.32, "C2–C4": 1.43, "Mo1–C6": 2.36, "C4–C6": 1.43, "Mo1–C8": 2.36, "C6–C8": 1.42, "Mo1–C10": 2.33, "C2–C10": 1.42, "C8–C10": 1.43, "Mo1–C12": 1.97, "C12–O13": 1.26, "Mo1–N14": 2.1, "N14–O15": 1.41}, "bader_charge_e": -0.93, "bader_charges_e": {"Mo1": 1.4, "C2": -0.11, "C4": -0.12, "C6": -0.09, "C8": -0.12, "C10": -0.12, "C12": 0.15, "O13": -1.09, "N14": -0.73, "O15": -0.65}, "work_function_eV": {"the_layer_alone": 6.07, "with_it": 5.3}, "wavenumbers_cm-1": "47 60 79 147 149 179 193 296 297 324 337 355 371 387 428 465 473 511 587 592 613 820 821 824 837 861 865 927 932 998 1009 1055 1057 1110 1252 1344 1349 1412 1417 1421 3134 3138 3147 3148 3156", "to_the_nearest_spectators_Å": ["Mo1–O(l) 2.10", "O15–O(l) 2.65", "O13–O(l) 2.67"], "structure_Å": "Mo1 0.00 0.00 2.14; C2 0.60 0.69 4.26; H3 1.42 1.39 4.39; C4 0.71 -0.74 4.22; H5 1.63 -1.31 4.31; C6 -0.60 -1.27 4.04; H7 -0.84 -2.32 3.90; C8 -1.52 -0.19 3.93; H9 -2.58 -0.27 3.73; C10 -0.77 1.02 4.08; H11 -1.18 2.03 4.02; C12 1.87 0.37 1.67; O13 3.06 0.53 2.05; N14 -0.83 1.71 1.26; O15 -1.20 3.04 1.58; Mo(s) -1.25 -1.52 -0.11; Mo(s) -2.08 0.87 -0.04; Mo(s) 1.49 -1.32 -0.03; Mo(s) 0.71 1.27 -0.15; Mo(s) 3.39 1.23 0.00; Mo(s) -0.03 3.85 -0.03; Mo(s) -2.81 3.67 0.09; O(l) 0.06 -1.95 1.34; O(l) -2.46 5.34 1.18; O(l) 3.88 2.89 1.11"}, "run_times": ["a search for a fragment's layers with the learned potential PET-MAD (137 atoms): 3,365 s on 16 vCPUs (AMD EPYC).", "anneals by molecular dynamics, and relaxations with a learned potential, and not DFT (120 atoms): 127 s on one shared H100.", "relaxations with a learned potential, and not DFT, 2 runs (120 to 135 atoms): 2 s each on one shared H100.", "rev-vdW-DF2 relaxation of a slab in our DFT code, 9 runs (120 to 135 atoms): 97 to 2,244 s each on 16 vCPUs (AMD EPYC, Intel Xeon).", "rev-vdW-DF2 single point on a slab in our DFT code, with a search for lower electronic states, 3 runs (120 atoms): 42 to 709 s each on 16 vCPUs (AMD EPYC).", "a search for a fragment's poses with the learned potential PET-MAD (115 atoms): 879 s on 16 vCPUs (AMD EPYC).", "a search for a fragment's poses among spectators with the learned potential PET-MAD (135 atoms): 780 s on 16 vCPUs (Intel Xeon).", "r²SCAN+rVV10 single point on a slab in our DFT code, with a search for lower electronic states, 2 runs (120 to 135 atoms): 326 to 1,041 s each on 16 vCPUs (AMD EPYC, Intel Xeon).", "optB88-vdW single point on a slab in our DFT code, with a search for lower electronic states, 2 runs (120 to 135 atoms): 104 to 166 s each on 16 vCPUs (AMD EPYC).", "RPBE single point on a slab in our DFT code, with a search for lower electronic states, 2 runs (120 to 135 atoms): 100 to 114 s each on 16 vCPUs (AMD EPYC).", "a run of our DFT code that needed more memory (135 atoms): 272 s on 16 vCPUs (AMD EPYC).", "rev-vdW-DF2 single point on a slab in our DFT code, with a search for lower electronic states (135 atoms): 1,030 s on 32 vCPUs (Intel Xeon).", "rev-vdW-DF2 force constants of an adsorbate by finite differences in our DFT code, 3 runs (135 atoms): 1,162 to 1,810 s each on 16 vCPUs (AMD EPYC)."]}